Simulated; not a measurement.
{"material": "amorphous In₂O₃", "defect": "C in place of O", "method": "These results are calculated by density functional theory, in the hybrid HSE06 unless a key names another functional. The film is modelled by 6 periodic cells, with no surface, which were chosen from 8 for a low energy and a wide gap. First the learned potential PET-MAD-S 1.6 quenched them from the melt at about 60 K/ps, with springs to keep hot anions from pairing. r²SCAN then aged each by keeping whichever of over 100 local disturbances lowered it, and r²SCAN+rVV10 relaxed it to zero stress. Plain r²SCAN then relaxed its atoms once more. Each site is a random O atom of a cell. The film only relaxes about the defect, and isn't melted or annealed with it, so an impurity that was there during growth may be bonded otherwise. Our plane-wave PAW DFT code relaxed each charge at fixed volume and spin, first in r²SCAN (500 eV) from distorted starts and from the neighbouring charges' structures, and then in HSE06 (450 eV) from the best of those, at the k-point (¼, ¼, ¼), with Γ too for the band edges. Spin–orbit coupling and zero-point motion are left out. Charged cells have Kumagai and Oba's correction, and vertical levels that of Gake et al., both in our own code, with the film's dielectric constants from perturbation theory in r²SCAN, at Γ in one to three of its cells.", "known_error": "In our tests, mostly on vacancies, H and main-group guests in oxides and nitrides, a site's thermodynamic level in HSE06 moved by 0.05 eV in VASP at the same structures (root mean square), by 0.2 in a cell four times as large, and by 0.2 with 60% more starts, which moved a mean of six sites by 0.1. Most hardly moved, and a few by 1 eV or more. Those starts moved HSE06's vertical levels by 0.4 eV, and formation energies in both HSE06 and r²SCAN by 0.2, apart from two sites in Si₃N₄. Where we compared them, HSE06's gaps of such cells lay from about 1.5 eV under measured ones (SiO₂ and AlN) to about 1 over (Nb₂O₅), so whether a level near an edge is in a real film's gap isn't settled.", "check_against_measurements": "In HSE06, eleven vertical levels in amorphous oxides were 0.9 eV from measured absorption, photoemission and detrapping energies (root mean square), which misses our bar of 0.6, though an absorption also has the attraction that these leave out. The error in a change was 1.2 eV, against 2.1 for predicting none. HSE06's thermodynamic levels in two silicate glasses failed against redox potentials in melts: under 80% of pairs were in order, and changes were worse than predicting none. A melt compensates each charge and these cells don't, and the errors follow the defect's charge, by about 1 eV for each unit.", "definitions": "A level is the Fermi level at which two relaxed charges are equal in energy, whatever barrier lies between them. A vertical level keeps the atoms of its first charge, and has no attraction between electron and hole. Each method's edges are its own highest filled and lowest empty levels of the same cell with nothing added. They can be tail states, and they and the film's own traps can lie on the miscoordinated atoms that a fast quench leaves. U is the level at which a charge gains an electron less that at which it loses one. It is given only at sites where every carrier is on or beside the defect, so its mean needn't be the difference of the mean levels. A carrier counts as spread if under about half of it lies in a sphere of 15 atoms' volume. So small a cell can't hold a shallow, hydrogen-like state. A state with no unpaired electron is spin-restricted. Each method has its own state of each charge, which is the lowest that it found, except that one with a spread carrier has to be 0.7 eV lower to count, and one with a carrier trapped elsewhere 0.5 eV. Charges that weren't tried can be lower, as the film itself can trap further carriers. A bond is any contact within 0.45 Å of the covalent radii's sum that no third atom bridges at over 80°. Formation energies have the Fermi level at the method's own valence edge, and exchange atoms with graphite and O₂ molecules. They leave out what the glass itself gained, where undoing the defect shows a gain.", "charges_tried": ["+2", "+1", "0", "−1", "−2"], "sites": 6, "levels": [{"charges": "+2/+1", "above_valence_edge_in_hse06_ev": null, "below_conduction_edge_in_hse06_ev": null, "above_valence_edge_by_site_in_hse06_ev": [null, null, null, null, null, null], "notes_on_hse06": ["At 4 of the 6 sites charge +2 is the lowest of those tried in some or all of the gap, with a spread electron, so the defect probably ionises further. That state's energy and range are rough.", "At 3 of the 6 sites there is no value, as a carrier is spread over the cell at charge +2 and +1.", "At 2 of the 6 sites there is no value, as a carrier is spread over the cell at charge +1.", "At 1 of the 6 sites there is no value, as a carrier is spread over the cell at charge +2."]}, {"charges": "+1/0", "above_valence_edge_in_hse06_ev": null, "below_conduction_edge_in_hse06_ev": null, "above_valence_edge_by_site_in_hse06_ev": [null, null, null, null, null, null], "notes_on_hse06": ["At 3 of the 6 sites there is no value, as a carrier is spread over the cell at charge +1.", "At 2 of the 6 sites there is no value, as a carrier is spread over the cell at charge +1 and 0.", "At 1 of the 6 sites there is no value, as a carrier is spread over the cell at charge 0."]}, {"charges": "0/−1", "above_valence_edge_in_hse06_ev": {"mean": 3.26, "standard_deviation": 0.13, "sites": 3}, "below_conduction_edge_in_hse06_ev": {"mean": -1.18, "standard_deviation": 0.05, "sites": 3}, "above_valence_edge_by_site_in_hse06_ev": [3.39, null, null, 3.23, null, 3.14], "above_valence_edge_in_r2scan_ev": {"mean": 2.31, "standard_deviation": 0.19, "sites": 3}, "notes_on_hse06": ["At 3 of the 6 sites it lies above the conduction edge, so charge −1 is at best metastable.", "At 2 of the 6 sites there is no value, as a carrier is spread over the cell at charge 0 and −1.", "At 1 of the 6 sites there is no value, as a carrier is spread over the cell at charge 0."]}, {"charges": "−1/−2", "above_valence_edge_in_hse06_ev": {"mean": 2.53, "standard_deviation": 0.31, "sites": 4}, "below_conduction_edge_in_hse06_ev": {"mean": -0.46, "standard_deviation": 0.25, "sites": 4}, "above_valence_edge_by_site_in_hse06_ev": [2.9, 2.68, null, 2.26, null, 2.29], "above_valence_edge_in_r2scan_ev": {"mean": 1.9, "standard_deviation": 0.29, "sites": 4}, "notes_on_hse06": ["At 4 of the 6 sites it lies above the conduction edge, so charge −2 is at best metastable.", "At 2 of the 6 sites there is no value, as a carrier is spread over the cell at charge −1."]}, {"charges": "+2/0", "above_valence_edge_in_hse06_ev": {"mean": 2.91, "sites": 1}, "below_conduction_edge_in_hse06_ev": {"mean": -0.8, "sites": 1}, "above_valence_edge_by_site_in_hse06_ev": [null, null, null, 2.91, null, null], "above_valence_edge_in_r2scan_ev": {"mean": 2.08, "sites": 1}, "notes_on_hse06": ["At 4 of the 6 sites charge +2 is the lowest of those tried in some or all of the gap, with a spread electron, so the defect probably ionises further. That state's energy and range are rough.", "At 2 of the 6 sites there is no value, as a carrier is spread over the cell at charge +2.", "At 2 of the 6 sites there is no value, as a carrier is spread over the cell at charge +2 and 0.", "At 1 of the 6 sites there is no value, as a carrier is spread over the cell at charge 0.", "At 1 of the 6 sites it lies above the conduction edge, so charge 0 is at best metastable."]}, {"charges": "0/−2", "above_valence_edge_in_hse06_ev": {"mean": 2.87, "standard_deviation": 0.24, "sites": 3}, "below_conduction_edge_in_hse06_ev": {"mean": -0.8, "standard_deviation": 0.16, "sites": 3}, "above_valence_edge_by_site_in_hse06_ev": [3.15, null, null, 2.75, null, 2.72], "above_valence_edge_in_r2scan_ev": {"mean": 2.1, "standard_deviation": 0.25, "sites": 3}, "notes_on_hse06": ["At 3 of the 6 sites it lies above the conduction edge, so charge −2 is at best metastable.", "At 3 of the 6 sites there is no value, as a carrier is spread over the cell at charge 0."]}], "vertical_levels": [{"from_charge": "0", "to_charge": "+1", "above_valence_edge_in_hse06_ev": {"mean": 1.33, "standard_deviation": 0.24, "sites": 3}, "below_conduction_edge_in_hse06_ev": {"mean": 0.74, "standard_deviation": 0.36, "sites": 3}, "above_valence_edge_by_site_in_hse06_ev": [1.35, null, null, 1.08, null, 1.57], "notes_on_hse06": ["At 3 of the 6 sites there is no value, as a carrier lay away from the defect, the orbital nearest the gap wasn't the defect's, the changed state wasn't found on it, or a calculation failed. The mean leaves such sites out."]}, {"from_charge": "−1", "to_charge": "0", "above_valence_edge_in_hse06_ev": {"mean": 1.15, "standard_deviation": 0.15, "sites": 3}, "below_conduction_edge_in_hse06_ev": {"mean": 0.99, "standard_deviation": 0.11, "sites": 3}, "above_valence_edge_by_site_in_hse06_ev": [1.31, 1.12, null, 1.01, null, null], "notes_on_hse06": ["At 3 of the 6 sites there is no value, as a carrier lay away from the defect, the orbital nearest the gap wasn't the defect's, the changed state wasn't found on it, or a calculation failed. The mean leaves such sites out."]}, {"from_charge": "−2", "to_charge": "−1", "above_valence_edge_in_hse06_ev": {"mean": 1.51, "standard_deviation": 0.27, "sites": 6}, "below_conduction_edge_in_hse06_ev": {"mean": 0.61, "standard_deviation": 0.26, "sites": 6}, "above_valence_edge_by_site_in_hse06_ev": [1.88, 1.61, 1.53, 1.06, 1.55, 1.46]}], "u_by_charge_in_hse06_ev": {"−1": {"mean": -0.77, "standard_deviation": 0.25, "sites": 3}}, "states_in_hse06": [{"charge": "+2", "sites_by_where_its_carriers_lie": {"some spread over the cell": 4, "some trapped elsewhere in the film": 1, "on or beside the defect": 1}, "sites_where_it_is_the_lowest_of_the_charges_tried_somewhere_in_the_gap": 6, "sites_by_unpaired_electrons": {"0": 2}, "sites_with_a_new_bond_between_anions": {"C–O": 2}, "the_guests_spin_and_bonds_are_of": "the 1 of these sites with no carrier elsewhere", "bonds_of_the_added_C": {"O": {"mean_number": 2.0, "mean_length_angstrom": 1.31}, "In": {"mean_number": 1.0, "mean_length_angstrom": 2.4}}, "formation_energy_in_r2scan_ev": {"mean": 1.98, "standard_deviation": 0.29, "sites": 2}}, {"charge": "+1", "sites_by_where_its_carriers_lie": {"some spread over the cell": 5, "some trapped elsewhere in the film": 1}, "sites_where_it_is_the_lowest_of_the_charges_tried_somewhere_in_the_gap": 0, "sites_by_unpaired_electrons": {"1": 1}, "sites_by_element_with_most_spin": {"In": 1}, "sites_with_a_new_bond_between_anions": {"C–O": 1}, "spin_on_the_added_C_where_the_state_has_unpaired_electrons": {"mean": 0.0, "sites": 1}, "bonds_of_the_added_C": {"O": {"mean_number": 3.0, "mean_length_angstrom": 1.28}}}, {"charge": "0", "sites_by_where_its_carriers_lie": {"on or beside the defect": 3, "some spread over the cell": 3}, "sites_where_it_is_the_lowest_of_the_charges_tried_somewhere_in_the_gap": 0, "sites_by_unpaired_electrons": {"0": 3}, "sites_with_a_new_bond_between_anions": {"C–O": 3}, "bonds_of_the_added_C": {"In": {"mean_number": 3.0, "mean_length_angstrom": 2.2}, "O": {"mean_number": 1.0, "mean_length_angstrom": 1.48}}, "formation_energy_in_r2scan_ev": {"mean": 6.61, "standard_deviation": 0.28, "sites": 3}}, {"charge": "−1", "sites_by_where_its_carriers_lie": {"on or beside the defect": 4, "some spread over the cell": 2}, "sites_where_it_is_the_lowest_of_the_charges_tried_somewhere_in_the_gap": 0, "sites_by_unpaired_electrons": {"1": 4}, "sites_by_element_with_most_spin": {"C": 4}, "spin_on_the_added_C_where_the_state_has_unpaired_electrons": {"mean": 0.79, "standard_deviation": 0.1, "sites": 4}, "bonds_of_the_added_C": {"In": {"mean_number": 3.5, "mean_length_angstrom": 2.18}}, "formation_energy_in_r2scan_ev": {"mean": 8.87, "standard_deviation": 0.19, "sites": 4}}, {"charge": "−2", "sites_where_it_is_the_lowest_of_the_charges_tried_somewhere_in_the_gap": 0, "sites_by_unpaired_electrons": {"0": 6}, "bonds_of_the_added_C": {"In": {"mean_number": 4.2, "mean_length_angstrom": 2.17}}, "formation_energy_in_r2scan_ev": {"mean": 10.8, "standard_deviation": 0.33, "sites": 6}}], "film": {"cells": 6, "atoms_in_a_cell": {"In": 42, "O": 63}, "atoms_of_all_its_cells_by_number_of_bonds_in_r2scan": {"In": {"4": 3, "5": 90, "6": 153, "7": 6}, "O": {"3": 90, "4": 288}}, "density_in_r2scan_rvv10_g_per_cm3": 7.04, "static_dielectric_constant_in_r2scan": 15.31, "electronic_dielectric_constant_in_r2scan": 4.63, "gap_in_hse06_ev": 2.12, "gap_in_r2scan_ev": 1.12, "cells_found_to_trap_one_hole_stably_with_nothing_added_in_hse06": "6 of 6", "level_of_that_hole_above_valence_edge_in_hse06_ev": {"mean": 0.68, "standard_deviation": 0.09, "sites": 6}, "cells_found_to_trap_one_electron_stably_with_nothing_added_in_hse06": "0 of 6"}, "run_times": ["a batch of r²SCAN relaxations in our DFT code, 180 runs (105 atoms): 16 to 1,071 s each on 16 vCPUs (AMD EPYC).", "a batch of r²SCAN single points in our DFT code, 6 runs (105 atoms): 11 to 14 s each on 16 vCPUs (AMD EPYC).", "a batch of HSE06 relaxations in our DFT code, 51 runs (2 to 105 atoms): 22 to 1,479 s each on 16 vCPUs (AMD EPYC, Intel Xeon).", "a batch of HSE06 single points in our DFT code, 12 runs (105 atoms): 35 to 887 s each on 16 vCPUs (AMD EPYC)."]}